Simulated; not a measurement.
{"formula": "Li2HfF6", "space_group": "P-31m", "property": "point defect", "of": {"defect": "interstitial F"}, "method": {"name": "DD-RSH-CAM supercell at one k-point, with the atoms held where r²SCAN left them after a search in PBEsol, and corrected for its size", "program": "VASP 6.6.1, with our DFT code for the band gap and the permittivities, and pydefect 0.10.1 for the correction"}, "notes": ["Charges from +3 to −1 were calculated, in a supercell of 72 atoms whose images lie 9.9 Å apart. There, at one mean-value k-point, away from Γ, VASP relaxed 21 defect structures with PBEsol, and then, with r²SCAN, the best at each charge that the defect held. A relaxation stops, often at its first step in the second functional, once it is predicted to gain under 4 meV more in the first or 8 meV in the second, and that gain is counted. One that runs out of steps may have up to 50 meV left. The size correction (after Kumagai and Oba) uses a static permittivity of 7.9 to 9.8 by axis.", "Each charge's spin was chosen at a k-point that splits degenerate levels, and in PBEsol unless another came close there, so a higher one may be the true one. Only its likeliest places were calculated, so a lower one may have been missed. Only the nearest neighbours are listed, so longer bonds may be left out.", "The remaining notes are on the crystal's structure and ground state.", "The gap of a halide in r²SCAN is typically 25 to 35% too narrow, by our tests."], "caution": "Some of these results are doubtful; see the notes after them.", "structure": {"cell": {"a": 4.942, "c": 4.62}, "sites": [["Li", "2c", "1/3", "2/3", 0], ["Hf", "1b", 0, 0, 0.5], ["F", "6k", 0.3293, 0, 0.2442]], "relaxed_in": "r²SCAN", "starting_structure": "a measured one from the Crystallography Open Database"}, "values": {"host_band_gap_eV": 14.12, "stable_charges": [2, 1, 0, -1], "transition_levels": [{"charges": "+2/+1", "above_valence_band_eV": 1.21, "below_conduction_band_eV": 12.91}, {"charges": "+1/0", "above_valence_band_eV": 3.31, "below_conduction_band_eV": 10.81}, {"charges": "0/-1", "above_valence_band_eV": 5.35, "below_conduction_band_eV": 8.77}]}, "ground_state": {"method": "r²SCAN", "program": "our DFT code", "energy_above_hull_meV_per_atom": 0, "magnetic_order": "none"}, "notes_on_the_results": {"notes": ["VASP then ran DD-RSH-CAM on four of the defect's structures and on the perfect cell, with the atoms held. Those are the states that were stable in r²SCAN or might become so, and the hybrid hasn't tested any other charge. The valence-band top is the perfect cell's highest level, moved by r²SCAN's step from its k-point to the true top, and the gap of 14.1 eV is DD-RSH-CAM's by our DFT code. These values leave out spin–orbit coupling, which narrows the ground state's gap by 0.08 eV. DD-RSH-CAM's share of exact exchange falls from 100% at short range to 45% at long range, which is the inverse of the crystal's electronic permittivity, and is half way between at 0.3 Å. Where a band edge is made of d levels whose shell isn't full, DD-RSH-CAM's gap can be far too wide: by 1 to 3 eV in the monoxides from MnO to NiO (Liu et al., 2020, J. Phys.: Condens. Matter 32, 015502). In our tests it is 0.7 eV too wide in TiO₂, whose shell is empty, and in LiCoO₂, whose cobalt has no moment, it is 6.5 eV where HSE06 gives 4.2.", "As the Fermi level rises through the gap, the defect's charge goes from +2 to +1, then 0, then −1. (+2/+1) lies 1.21 eV above the valence-band top and 12.91 eV below the conduction-band bottom. (+1/0) lies 3.31 eV above the valence-band top and 10.81 eV below the conduction-band bottom. (0/−1) lies 5.35 eV above the valence-band top and 8.77 eV below the conduction-band bottom.", "Counting from the valence-band top, the study from r²SCAN's energies, in HSE06's gap of 9.9 eV, has (+2/+1) at 0.14 eV; (+1/0) at 1.50 eV; (0/−1) at 2.81 eV. That puts (+2/+1) 9.76 eV, (+1/0) 8.40 eV and (0/−1) 7.09 eV below HSE06's conduction-band bottom.", "At a charge of −1, it has 2 Hf at 2.12 to 2.36 Å, 4 F at 2.29 to 2.49 Å and 2 Li at 2.43 Å, and one F atom has moved 1.3 Å away from it. At a charge of 0, with one unpaired electron and 68% of the atoms' spin on one F, it has 2 F at 1.97 to 2.00 Å and 1 Hf at 2.32 Å. At a charge of +1, it has 2 F at 1.70 Å and 1 Li at 1.97 Å. At a charge of +2, with three unpaired electrons and 86% of the atoms' spin on three F, it has 6 F at 2.12 Å and 2 Li at 2.55 Å.", "At a charge of +2, DD-RSH-CAM leaves a force of 4.2 eV/Å, net of any in the perfect cell, on an atom, so that state might gain up to some tenths of an eV by relaxing.", "In the study in r²SCAN, the last hole at a charge of +2 and +1 is bound hardly more deeply, if at all, than one that traps itself in the perfect crystal, which gains 2.02 eV with its self-interaction avoided. So it may belong or pass to the host, and those charges may not be stable.", "The remaining notes are on the crystal's structure and ground state.", "Learned potentials relaxed some other structures of this formula and put them higher, and DFT didn't calculate them, so one may still be lower."], "on_the_method": {"known_error": "This sort of defect wasn't checked systematically, but donors' levels deeper than 0.1 eV were 0.4 eV from measured ones on average, and anion vacancies' 0.2 eV."}}, "run_times": {"this_property": ["Our DFT code, r²SCAN DFPT permittivity and Born charges with their ground state (9 atoms, 5×5×5 k-mesh, further k-points of its own for the field's response): 11 s on 4 vCPUs (AMD EPYC).", "Our DFT code, RPA@r²SCAN dielectric matrix at one q-point with its ground state (9 atoms, 2×2×2 k-mesh, 877 empty bands, 150 eV screening cutoff): 20 s on 4 vCPUs (Intel Xeon).", "Our DFT code, DD-RSH-CAM single point (9 atoms, 4×4×4 k-mesh): 21 s on 16 vCPUs (Intel Xeon).", "Our DFT code, DD-RSH-CAM's screened stand-in single point with band energies (9 atoms, 4×4×4 k-mesh, bands at 2 k-points): 20 s on 16 vCPUs (Intel Xeon).", "Our DFT code, r²SCAN single point (9 atoms, 5×5×5 k-mesh): 7 s on 4 vCPUs (Intel Xeon).", "Our DFT code, HSE06 single point with band energies (9 atoms, 4×4×4 k-mesh, bands at 2 k-points): 8 s on 16 vCPUs (AMD EPYC).", "Our DFT code, r²SCAN single point with band energies (9 atoms, 252 k-points, bands at 4 k-points): 10 s on 4 vCPUs (Intel Xeon).", "Our DFT code, r²SCAN DFPT Γ-point phonons, permittivity and Born charges with their ground state (9 atoms, 5×5×5 k-mesh, further k-points of its own for the field's response): 13 s on 16 vCPUs (Intel Xeon).", "pydefect, finite-size charge corrections, 27 runs: 2 to 4 s each on 4 vCPUs, summing to 64 s.", "Its runs, timed or not, include those on the perfect crystal, and the semilocal search for the defect's structures."]}}